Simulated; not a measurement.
{"formula": "Sr2InN", "space_group": "P2_1/m", "property": "electric field gradients and quadrupole couplings", "method": {"name": "r²SCAN+rVV10", "program": "dft", "known_error": "These runs use the DFT code's usual PAW data, as the ground state did."}, "notes": ["The gradients are for atoms at rest. Vzz is the tensor's principal value of largest size. A coupling is the size of eQVzz/h, for the isotope's tabulated quadrupole moment Q (Stone, IAEA, INDC(NDS)-0833, 2021). A site's number counts its element's sites in the structure's order.", "Spin–orbit coupling is left out, which can move the gradients at and beside In. In our tests it moved some heavy elements' by next to nothing, and Bi's in Bi₂Se₃ by over half.", "The gradients are those of the magnetic state, whose order, uneven filling of the orbitals or slight distortion can give a site a gradient or an asymmetry that the structure's symmetry forbids. Where it makes a site's atoms differ, the largest is given. An NQR line leaves out the hyperfine field of that order, which would split it."], "caution": "Some of these results are doubtful; see the notes after them.", "structure": {"cell": {"a": 6.493, "b": 3.825, "c": 9.226, "beta": 108.33}, "sites": [["Sr", "2e", 0.007, 0.25, 0.3381], ["Sr", "2e", 0.4794, 0.25, 0.6502], ["In", "2e", 0.3183, 0.25, 1.0023], ["N", "2e", 0.7571, 0.25, 0.5084]], "relaxed_in": "r²SCAN+rVV10", "starting_structure": "a calculated one from the Alexandria database"}, "values": {"sites": {"Sr1": {"Vzz_1e21_V_per_m2": -2.05, "asymmetry": 0.83, "isotope": "87Sr", "quadrupole_coupling_size_MHz": 15.1, "highest_NQR_line_MHz": 2.37}, "Sr2": {"Vzz_1e21_V_per_m2": 2.01, "asymmetry": 0.47, "isotope": "87Sr", "quadrupole_coupling_size_MHz": 14.9, "highest_NQR_line_MHz": 2.43}, "In": {"Vzz_1e21_V_per_m2": -8.59, "asymmetry": 0.08, "Vzz_axis": "at 85° to its shortest bond (to In)", "isotope": "115In", "quadrupole_coupling_size_MHz": 160, "highest_NQR_line_MHz": 26.7}, "N": {"Vzz_1e21_V_per_m2": 1.06, "asymmetry": 0.19, "isotope": "14N", "quadrupole_coupling_size_MHz": 0.521, "highest_NQR_line_MHz": 0.416}}}, "ground_state": {"method": "r²SCAN+rVV10", "program": "dft", "energy_above_hull_meV_per_atom": 81, "magnetic_order": "antiferromagnetic"}, "notes_on_the_results": {"notes": ["By Löwdin's projections in the DFT code, In's p orbital along the axis of Vzz holds 0.75 electrons, and the two across it 0.58 each on average. These counts move charge from anions to cations, so they compare only between sites with like neighbours, and to about 0.03 electron. In our tests an imbalance of under 0.2 electron followed the gradient poorly.", "At Sr1, Sr2 and N, a coarser mesh of k-points may change the gradient by up to a quarter, or by 0.04 × 10²¹ V/m² where it is small.", "Where the asymmetry is near 1, Vzz's sign and axis say little.", "The remaining notes are on the crystal's structure and ground state.", "Another structure of this formula, one built by analogy with a form of Ca₂InN, in space group Cmcm, lies 61 meV per atom below the crystal.", "Only some starts reach its moments, and DFT often gives such a metal moments that the real one lacks, so this one's may not be real."]}, "run_times": {"this_property": ["r²SCAN+rVV10 single point with electric field gradients (8 atoms, 1,848 k-points, spin-polarised): 3.7 min on 16 vCPUs (Intel Xeon).", "r²SCAN+rVV10 single point with electric field gradients on a coarser k-mesh as a check (8 atoms, 840 k-points, spin-polarised): 38 s on 16 vCPUs (Intel Xeon).", "r²SCAN+rVV10 single point, 2 runs (8 atoms, 432 k-points, spin-polarised): 42 to 76 s each on 16 vCPUs (AMD EPYC).", "Together these used 1.7 vCPU-hours."]}}